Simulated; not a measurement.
{"formula": "Cs6SrCl8", "space_group": "R-3", "property": "refractive index and optical absorption", "method": {"name": "r²SCAN+rVV10 by independent particles, moved to HSE06's gap, without excitons, local fields, phonons or spin–orbit coupling", "program": "dft", "known_error": "In our tests on 54 crystals with direct gaps over 1.2 eV, it missed the refractive index measured below the gap by 3% on average, while Abbe numbers were about a quarter too high, and absorption near the edge was often only half the measured."}, "notes": ["The onsets rest on HSE06's gap, which is too narrow in such halides, and leave out excitons, which lower a real edge and so take back part of that error. In our tests on five, that gap lay from 1.5 eV under the measured edge of absorption to 0.3 above it.", "The remaining notes are on the crystal's structure and ground state.", "The gap of a halide in r²SCAN+rVV10 is typically 25 to 35% too narrow, by our tests."], "caution": "Some of these results are doubtful; see the notes after them.", "values": {"refractive_index_at_long_wavelengths": 1.61, "electronic_permittivity": 2.59, "refractive_index_at_589_nm": 1.63, "birefringence_at_long_wavelengths": 0.002, "birefringence_at_589_nm": 0.003, "abbe_number": 48, "onset_of_direct_absorption_at_1_per_μm_eV": 6.18, "onset_above_band_gap_eV": 0.08, "onset_of_direct_absorption_at_10_per_μm_eV": 6.75, "direct_absorption_at_589_nm_per_μm": 0, "efficiency_of_an_ideal_solar_cell_0.5_μm_thick_by_direct_absorption_percent": 0.0}, "structure": {"cell": {"a": 9.925, "c": 19.985}, "sites": [["Cs", "18f", 0.0171, 0.4102, 0.9167], ["Sr", "3a", 0, 0, 0], ["Cl", "6c", 0, 0, 0.3438], ["Cl", "18f", 0.008, 0.2455, 0.0806]], "relaxed_in": "r²SCAN+rVV10", "starting_structure": "a calculated one from the Alexandria database"}, "ground_state": {"method": "r²SCAN+rVV10", "program": "dft", "energy_above_hull_meV_per_atom": 37, "magnetic_order": "none"}, "notes_on_the_results": {"notes": ["Every transition is moved up by 0.82 eV, which makes the least direct gap 6.15 eV, as in HSE06. The band gap in HSE06 is 6.11 eV, and without phonons nothing is absorbed between the two.", "The transition across r²SCAN+rVV10's least direct gap, at Γ, is allowed: its Kane energy 2|p|²/m is 2.46 eV, as a mean over polarisations (3.7 across c and 0.00 along c). That is summed over the 2 transitions within about 0.03 eV of the lowest.", "Some polarisation reaches 1 per μm at 6.17 eV, and at 6.38 eV all of them do, a spread of 0.21 eV. By axis, it is first reached at 6.17 eV across c and 6.38 eV along c.", "Up to 13 eV, the mean ε₂, smoothed by 0.1 eV, has peaks of 0.60 at 6.8 eV and 3.5 at 9.0 eV.", "Spin–orbit coupling, which is left out, narrows the band gap by 0.06 eV, and may move the onsets by as much."]}, "run_times": {"this_property": ["HSE06 single point with band energies (15 atoms, 16 k-points, bands at 2 k-points): 30 s on 16 vCPUs (Intel Xeon).", "r²SCAN+rVV10 single point with independent-particle optics (15 atoms, 50 k-points, 161 bands, k·p interpolation between the k-points): 94 s on 4 vCPUs (Intel Xeon).", "r²SCAN+rVV10 single point with independent-particle optics (15 atoms, 50 k-points, 1 k-point for the optics, 56 empty bands): 50 s on 4 vCPUs (Intel Xeon).", "Together these used 18 vCPU-minutes."]}}